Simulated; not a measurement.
{"formula": "LuN", "space_group": "Fm-3m", "property": "an insulator's quasiparticle gap, with spin–orbit coupling", "method": {"name": "G₀W₀ with spin–orbit coupling, starting from the crystal as relaxed in r²SCAN", "program": "dft", "run_in": "G₀W₀ with spin–orbit coupling", "as_run": ["G₀W₀ from r²SCAN, by the DFT code, on the structure that r²SCAN relaxed in the DFT code, with the screening's full dependence on frequency and without phonons. Each band edge is then moved as spin–orbit coupling moves it in r²SCAN. G₀W₀'s gap includes the effect of the self-energy's off-diagonal terms."], "by_quantity": ["band gap, least direct gap: G₀W₀ from r²SCAN, plus r²SCAN's shift by spin–orbit coupling"], "in_general": "One step of many-body perturbation theory corrects the band edges, usually r²SCAN's. With elements beyond Ni, each then moves as spin–orbit coupling moves it in r²SCAN. Excitons and phonons are left out. On 23 heavy-atom crystals it missed measured gaps by 0.2 eV on average and 0.9 at worst, mostly too wide. Beyond those, CsF's was 0.8 too narrow. Those tests extrapolated the basis, where this calculation takes the DFT code's correction for it, and their errors needn't hold where compact d or f levels form a band edge. None of these tests had the self-energy's off-diagonal terms. The DFT code calculates the quasiparticle levels, and r²SCAN's with and without the coupling. Our own scripts extrapolate the first in k-points, apply the DFT code's correction for the incomplete basis and the effect of its off-diagonal terms, interpolate them onto the crystal's denser bands, and add the coupling's effect.", "caveats": ["No parameter was fitted to measurement, but r²SCAN is G₀W₀'s usual start here because it came nearest to measured gaps in tests, which may have included this crystal."]}, "caution": "Some of these results are doubtful; see the notes after them.", "structure": {"cell": {"a": 4.737}, "sites": [["Lu", "4a", 0, 0, 0], ["N", "4b", 0.5, 0.5, 0.5]], "relaxed_in": "r²SCAN", "starting_structure": "a measured one from the Crystallography Open Database"}, "values": {"band_gap_by_G₀W₀_plus_r²SCAN's_shift_by_spin–orbit_coupling_in_eV": 0.87, "least_direct_gap_by_G₀W₀_plus_r²SCAN's_shift_by_spin–orbit_coupling_in_eV": 1.53, "excess_of_the_least_direct_gap_over_the_band_gap_by_G₀W₀_plus_r²SCAN's_shift_by_spin–orbit_coupling_in_eV": 0.65}, "notes_on_the_results": {"notes": ["G₀W₀ from r²SCAN, by the DFT code, on the structure that r²SCAN relaxed in the DFT code, with the screening's full dependence on frequency and without phonons. Each band edge is then moved as spin–orbit coupling moves it in r²SCAN. G₀W₀'s gap includes the effect of the self-energy's off-diagonal terms.", "Band gap in G₀W₀, with spin–orbit coupling: 0.87 eV, indirect, from Γ to X. The least direct gap is 1.53 eV, at X. Without the coupling the band gap is 0.91 eV. The steps and the error that follow are of that gap.", "In r²SCAN, G₀W₀'s two edge states lie 0.20 eV apart. With bare exact exchange in place of r²SCAN's exchange and correlation they would lie 7.8 eV apart, so screening and the bands' mixing together take back 6.9 eV. The quasiparticles' weights Z are 0.74 at the top and 0.79 at the bottom.", "Convergence: 512 k-points, with the screening and the empty bands cut off at 100 eV, give an unconverged 0.53 eV between the two states that form the edges once the basis is corrected, but before the bands mix. Extrapolating the mesh, from 216 and 512 points, changes that by +0.06 eV. The DFT code's own correction for the incomplete basis, taken from two further runs on that finer mesh, one without it and one with it and with the program's own choice of bands and screening cutoff, changes it by +0.47 eV. The self-energy's off-diagonal terms, which let the bands mix, are from one more run on that mesh, and change the gap by −0.15 eV. The numerical error is about ±0.26 eV, mostly from the basis. That error's share from the basis isn't measured for this crystal, but is taken as 40% of the correction, and at least 0.25 eV. That of the mixing isn't estimated, and is left out.", "So narrow a gap in r²SCAN screens too strongly, and one step of GW from it is unreliable. Where r²SCAN mixes Lu's filled 4f levels into the valence top, the off-diagonal terms can undo part of that and raise the top, though no second code has checked by how much. The weights Z, the gaps between the same states and any remark on the bands' order are for the states before they mix. The compact f levels of Lu converge very slowly with the basis in GW, so where they form a band edge, the gap rests on the DFT code's correction for that basis, and may be off by a few tenths of an eV. But its accuracy isn't established for Lu, where the error may be larger.", "The self-energy's off-diagonal terms, which G₀W₀ usually leaves out, are included here. They change its band gap by −0.15 eV, and that figure may be off by an amount that isn't measured for this crystal."], "on_the_method": {"caveats": ["So narrow a gap in r²SCAN screens too strongly, and one step of GW from it is unreliable. Where r²SCAN mixes Lu's filled 4f levels into the valence top, the off-diagonal terms can undo part of that and raise the top, though no second code has checked by how much. The weights Z, the gaps between the same states and any remark on the bands' order are for the states before they mix. The compact f levels of Lu converge very slowly with the basis in GW, so where they form a band edge, the gap rests on the DFT code's correction for that basis, and may be off by a few tenths of an eV. But its accuracy isn't established for Lu, where the error may be larger.", "The self-energy's off-diagonal terms, which G₀W₀ usually leaves out, are included here. They change its band gap by −0.15 eV, and that figure may be off by an amount that isn't measured for this crystal.", "The numerical error is about ±0.26 eV, mostly from the basis. That error's share from the basis isn't measured for this crystal, but is taken as 40% of the correction, and at least 0.25 eV. That of the mixing isn't estimated, and is left out."], "uncertainty_of_the_calculation": {"band gap": "0.26 eV"}}}, "run_times": {"this_calculation": ["G₀W₀@r²SCAN quasiparticle energies with their ground state, 2 runs (2 atoms, 75 bands, 100 eV screening cutoff): 9 s (6×6×6 k-mesh) and 13 s (8×8×8 k-mesh) on 4 vCPUs (Intel Xeon).", "G₀W₀@r²SCAN quasiparticle energies without the basis correction, with their ground state (2 atoms, 8×8×8 k-mesh, 75 bands, 100 eV screening cutoff): 20 s on 4 vCPUs (Intel Xeon).", "G₀W₀@r²SCAN quasiparticle energies with the basis correction, with their ground state (2 atoms, 8×8×8 k-mesh, 65 bands, 100 eV screening cutoff): 25 s on 4 vCPUs (Intel Xeon).", "G₀W₀@r²SCAN quasiparticle energies with the basis correction and off-diagonal terms, with their ground state (2 atoms, 8×8×8 k-mesh, 65 bands, 100 eV screening cutoff): 48 s on 4 vCPUs (Intel Xeon).", "r²SCAN single point with band energies (2 atoms, 9×9×9 k-mesh, bands at 13 k-points): 5 s on 4 vCPUs (Intel Xeon).", "r²SCAN+SOC single point with band energies (2 atoms, 8×8×8 k-mesh, with a search for the band edges over many further k-points): 6 s on 4 vCPUs (Intel Xeon).", "Together these used 8.4 vCPU-minutes."]}}